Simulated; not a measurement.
{"formula": "SrLa2Al2O7", "space_group": "I4/mmm", "property": "point defect", "of": {"defect": "Sr on La's site"}, "method": {"name": "r²SCAN supercell at one k-point, searched from several starting structures in PBEsol, relaxed in VASP, given its energies by single points in our DFT code, corrected for its size, and set against HSE06's band edges", "program": "VASP 6.6.1 for the supercells' structures, with our DFT code for their energies, our DFT code for the band edges and the permittivity, and pydefect 0.10.1 for the correction", "known_error": "This sort of defect wasn't checked systematically, but donors' levels deeper than 0.1 eV were 0.4 eV from measured ones on average, and anion vacancies' 0.6 eV, and localised holes were up to 0.8 eV too deep; formation energies were 0.5 eV off for Schottky and Frenkel pairs, nearly all in halides, and a like calculation of neutral oxygen vacancies was 0.8 eV off. All those tests but the oxygen vacancies' had VASP's energies for the supercells, and not our DFT code's. The cells weren't relaxed again in our DFT code, which would usually change the energies only slightly. A capture's relaxation and emission peak are more sensitive to that."}, "notes": ["Charges from +1 to −1 were calculated, in a supercell of 108 atoms whose images lie 11.3 Å apart. There, at one mean-value k-point, away from Γ, VASP relaxed nine defect structures with PBEsol, and then, with r²SCAN, the best at each charge that the defect held. A relaxation stops, often at its first step in the second functional, once it is predicted to gain under 4 meV more in the first or 8 meV in the second, and that gain is counted. One that runs out of steps may have up to 50 meV left. The size correction (after Kumagai and Oba) uses a static permittivity of 20 to 26 by axis.", "The remaining notes are on the crystal's structure and ground state.", "The gap in r²SCAN is typically 20 to 30% too narrow, by our tests."], "caution": "Some of these results are doubtful; see the notes after them.", "values": {"host_band_gap_eV": 4.38, "stable_charges": null, "transition_levels": [{"charges": "0/-1", "above_valence_band_eV": null, "below_conduction_band_eV": null}], "formation_energy_with_fermi_level_at_valence_band_top_eV": {"+1": null, "0": 0.94, "-1": 1.69}, "formation_energy_with_fermi_level_in_mid_gap_eV": -0.5, "growth_for_these_energies": {"favours_the_defect": "most", "chemical_potentials_from_elements_at_0_K_eV": {"Sr": -4.96, "La": -7.79}, "in_equilibrium_with": ["the phases into which the crystal would decompose, in its place", "O₂ gas at 1000 K and 1 bar", "solid LaAlO₃ from the Materials Project", "solid SrLaAlO₄ from our own calculations", "solid Sr₃Al₄O₉ (structure by analogy)"]}, "opposite_growth": {"chemical_potentials_from_elements_at_0_K_eV": {"Sr": -0.43, "La": -0.76}, "in_equilibrium_with": ["the phases into which the crystal would decompose, in its place", "solid LaAlO₃ from the Materials Project", "solid SrLaAlO₄ from our own calculations", "solid LaAl₂ from the Materials Project", "solid La₂O₃ from the Materials Project"], "adds_to_formation_energy_eV": 2.5}, "unpaired_electrons": {"0": 1, "-1": 0}, "capture_of_a_carrier": {"charge_before": 0, "captures": "electron", "zero_phonon_line_eV": 3.63, "relaxation_energy_eV": 0.86, "mean_phonon_energy_meV": 64, "huang_rhys_factor": 13.4, "classical_barrier_to_nonradiative_capture_eV": 2.24, "emission_peak_if_radiative_eV": 2.77, "emission_width_at_300_K_eV": 0.6}}, "structure": {"cell": {"a": 3.751, "c": 20.582}, "sites": [["Sr", "2a", 0, 0, 0], ["La", "4e", 0, 0, 0.1801], ["Al", "4e", 0, 0, 0.4107], ["O", "2b", 0, 0, 0.5], ["O", "4e", 0, 0, 0.2992], ["O", "8g", 0, 0.5, 0.099]], "relaxed_in": "r²SCAN", "starting_structure": "a calculated one from the Materials Project"}, "ground_state": {"method": "r²SCAN", "program": "our DFT code", "energy_above_hull_meV_per_atom": 8, "magnetic_order": "none"}, "notes_on_the_results": {"notes": ["Aligned by the mean electrostatic potential, HSE06's valence-band top lies 0.78 eV below r²SCAN's, and its conduction-band bottom 0.28 eV above r²SCAN's, whose gap is 3.31 eV with the supercell's settings. Unless it is said below, a deep level stays put while those edges move, so its depth changes by that edge's shift.", "The formation energies and levels are from single points in our DFT code with r²SCAN, at the same k-point, on the structures that VASP relaxed: the perfect cell's and the defect's at charges of +1 and −1, and also as the trapped hole distorts it. The elements' energies are our DFT code's too, as the chemical potentials are. The structures, the spins, the orbitals that decide which states count and the relaxation that follows a capture are VASP's. So are r²SCAN's own gap and band edges above, and the energy by which the perfect crystal traps a carrier, which therefore compares only roughly with the energies here.", "At the level (0/−1) the hole is localised on a single O (one with 2 Al, 1 La and 3 Sr neighbours). Its energy is taken from the orbital that it empties, in the distorted cell with that orbital filled, since r²SCAN would spread it out, and moves with the valence-band top from r²SCAN to HSE06. It isn't known whether the defect can turn positive, since no starting structure put a second hole into the first one's distortion.", "At a charge of −1, it has 9 O at 2.55 to 2.76 Å, where La had 9 O at 2.45 to 2.69 Å. At a charge of 0 the defect has the localised hole. 49% of its orbital is on one O, with 30% in all on three more O nearby. The first O's 2 bonds to Al, of 1.88 Å, lengthen by 0.04 Å, its bond to La, of 2.48 Å, lengthens by 0.12 Å, and its 3 bonds to Sr, of 2.56 to 2.74 Å, lengthen by between 0.01 and 0.06 Å.", "At a charge of +1 it or the atoms near it can rearrange, but the best such structure that was found didn't come out stable: it has 9 O at 2.49 to 2.77 Å, where La had 9 O at 2.45 to 2.69 Å, and one O atom has moved 0.9 Å towards the defect's site, and two O have formed a bond of 1.53 Å.", "These energies put the crystal 8 meV per atom above its competing phases of other formulas, which is within the functional's error, so it is taken as level with them, which narrows the chemical potentials' range or fixes them.", "At a charge of 0 the defect can capture an electron from the conduction-band bottom, which frees 3.63 eV. The atoms then move, by 1.8 amu^½ Å in mass-weighted distance, and give 0.86 eV to phonons, so the emission peaks at 2.77 eV. Of that relaxation, 0.33 eV is the correction for the cell's size, mostly for the ions' polarisation beyond it. The motion and its forces are only those within the cell. By the forces that set off that motion, the phonons' mean energy is 64 meV, and so the Huang–Rhys factor is 13. That makes the band 0.55 eV wide at half its height in the cold, and 0.60 eV at 300 K. The two states' parabolas cross 2.2 eV up, which is the classical barrier to capture without light. Any error in HSE06's gap passes into these energies. Stiff modes rule the phonons' mean energy, so the Huang–Rhys factor is a lower bound. In our tests in GaN, this method's emission peaks were 0.15 to 0.9 eV too low.", "Much of the conduction-band bottom lies on La, whose 4f levels r²SCAN misplaces, so the defect's levels are less sure than usual.", "By this method a hole also traps itself in the perfect crystal, by 0.51 eV, so no more than the rest of its depth binds it to the defect.", "O₂ is taken as no richer than at 1000 K and 1 bar, and all else is at 0 K. With the Fermi level less than 2.68 eV below the conduction-band bottom its energy is below zero, so it would form until it had pushed the Fermi level back.", "Only the nearest neighbours are listed, so longer bonds may be left out. HSE06 often makes so wide a gap too narrow, by a few tenths of an eV or, in the widest, by over 2 eV, so levels may lie further from one edge or both than is given, and one just inside the true gap may be missed. The edges' error also passes into the formation energies of charged states, and of those with a shallow or localised carrier.", "With two or more holes, this defect may have a lower structure than the search found, since two O atoms can then bond, and not every pair was tried. So the values that this is likeliest to change aren't given, and the others are for the structures that were found."]}, "run_times": {"this_property": ["Our DFT code, r²SCAN single point (12 atoms, 72 k-points): 7 s on 4 vCPUs (Intel Xeon Platinum 8488C).", "Our DFT code, HSE06 single point with band energies (12 atoms, 49 k-points, bands at 4 k-points): 49 s on 16 vCPUs (AMD EPYC).", "Our DFT code, r²SCAN single point with band energies (12 atoms, 144 k-points, bands at 4 k-points): 8 s on 4 vCPUs (Intel Xeon).", "Our DFT code, r²SCAN DFPT Γ-point phonons, permittivity and Born charges with their ground state (12 atoms, 72 k-points, further k-points of its own for the field's response): 82 s on 4 vCPUs (Intel Xeon Platinum 8124M).", "pydefect, finite-size charge corrections, 17 runs: 2 to 5 s each on 4 vCPUs, summing to 53 s.", "Our DFT code, r²SCAN single point, 4 runs (108 atoms, 1 k-point): from 38 s (charged cell) to 51 s on 4 vCPUs (Intel Xeon), summing to 2.9 min.", "Our DFT code, r²SCAN single point with band energies (12 atoms, 144 k-points, bands at 19 k-points): 8 s on 4 vCPUs (Intel Xeon).", "Its runs, timed or not, include those on the perfect crystal, and any on an element, but not those behind its hull of competing phases."]}}